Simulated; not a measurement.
{"formula": "Li2TbSbS4", "space_group": "P2/m", "property": "refractive index and optical absorption", "method": {"name": "r²SCAN by independent particles, moved to HSE06's gap, without excitons, local fields, phonons or spin–orbit coupling", "program": "our DFT code", "known_error": "We have no test with 4f electrons held in the core, and in our tests on 54 other crystals with direct gaps over 1.2 eV, it missed the refractive index measured below the gap by 3% on average."}, "notes": ["If p, d or f levels of Sb form a band edge, spin–orbit coupling mixes them, which can shrink the spread between polarisations. The 4f electrons of Tb are held in the core, so every transition from or to them is missing, and the real crystal can absorb light below these onsets.", "The onsets share the error of HSE06's gap. In our tests on six semiconductors with 4f electrons in the core, HSE06's gap was narrower than the measured one, mostly an edge of absorption, by 0.35 eV on average and by up to 0.6.", "Coordinates of k are in the reciprocal axes of the conventional cell.", "The remaining notes are on the crystal's structure and ground state.", "Tb is calculated as trivalent, with its 4f electrons held in the core, so their moment and levels are left out. Its PAW file is pslibrary's, regenerated with an added f projector that was set by agreement with VASP.", "The gap in r²SCAN is typically 20 to 30% too narrow, by our tests.", "The ground state's values with spin–orbit coupling are our DFT code's without it, plus the changes that VASP finds in r²SCAN, since our DFT code can't add it with our PAW files that hold 4f electrons in the core."], "caution": "Some of these results are doubtful; see the notes after them.", "structure": {"cell": {"a": 6.593, "b": 3.902, "c": 6.807, "beta": 110.15}, "sites": [["Li", "1a", 0, 0, 0], ["Li", "1f", 0, 0.5, 0.5], ["Tb", "1e", 0.5, 0.5, 0], ["Sb", "1g", 0.5, 0, 0.5], ["S", "2m", 0.2495, 0, 0.7481], ["S", "2n", 0.2465, 0.5, 0.2474]], "relaxed_in": "r²SCAN", "starting_structure": "a calculated one from the Alexandria database"}, "values": {"refractive_index_at_long_wavelengths": 2.79, "electronic_permittivity": 7.81, "refractive_index_at_589_nm": 3.11, "refractive_index_at_589_nm_by_polarisation": {"nearly perpendicular to the bc plane": 2.92, "along b": 3.19, "at 7° from c": 3.21}, "birefringence_at_long_wavelengths": 0.189, "birefringence_at_589_nm": 0.289, "abbe_number": null, "onset_of_direct_absorption_at_1_per_μm_eV": 2.5, "onset_above_band_gap_eV": 0.51, "onset_of_direct_absorption_at_10_per_μm_eV": 3.15, "direct_absorption_at_589_nm_per_μm": 0, "efficiency_of_an_ideal_solar_cell_0.5_μm_thick_by_direct_absorption_percent": 9.4}, "ground_state": {"method": "r²SCAN", "program": "our DFT code", "energy_above_hull_meV_per_atom": 29, "magnetic_order_without_4f_moments": "none"}, "notes_on_the_results": {"notes": ["Every transition is moved up by 0.33 eV, which makes the least direct gap 2.43 eV, as in HSE06. The band gap in HSE06 is 1.99 eV, and without phonons nothing is absorbed between the two.", "The transition across r²SCAN's least direct gap, at the zone-boundary point k = (0, 0, 0.5), is allowed: its Kane energy 2|p|²/m is 1.12 eV, as a mean over polarisations.", "Some polarisation reaches 1 per μm at 2.44 eV, and at 3.02 eV all of them do, a spread of 0.57 eV. The first polarisation lies nearly perpendicular to the ab plane and the last along b, 90° apart.", "Up to 9 eV, the mean ε₂, smoothed by 0.1 eV, has peaks of 12 at 3.4 eV, 12 at 4.1 eV, 13 at 4.7 eV and 7.3 at 7.2 eV.", "The mean index rises by 0.3644 from 656 to 486 nm, for an Abbe number of 5.8, which doesn't count, since the crystal absorbs at or near those wavelengths.", "Sunlight (AM1.5G) offers 14.9 mA/cm² above the band gap of 1.99 eV, of which a film 500 nm thick on a mirror, with no reflection at its front, absorbs 6.1 by direct transitions. With only the radiative loss of a perfect absorber with that gap, a film's efficiency would be 9.4%. With so indirect a gap a real film also absorbs with a phonon's help, as silicon does, and could be far more efficient.", "Spin–orbit coupling, which is left out, narrows the least direct gap by an estimated 0.05 eV, and may move the onsets by as much."]}, "run_times": {"this_property": ["Our DFT code, HSE06 single point with band energies (8 atoms, 54 k-points, bands at 6 k-points): 57 s on 16 vCPUs (Intel Xeon).", "Our DFT code, r²SCAN single point with independent-particle optics (8 atoms, 96 k-points, 65 bands, k·p interpolation between the k-points): 40 s on 4 vCPUs (Intel Xeon).", "Our DFT code, r²SCAN single point with independent-particle optics (8 atoms, 96 k-points, 1 k-point for the optics, 19 empty bands): 12 s on 4 vCPUs (Intel Xeon).", "Together these used 19 vCPU-minutes."]}}